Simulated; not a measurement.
{"series": "Wet etching by HCl, with 3 further water molecules: MCl₂(H₂O)–OM(OH)₂(H₂O)", "what_changes": "the element M", "about": "These values are gathered from the members' own records, and the series may have further members that aren't given here. A pair of members is compared in the methods that have both. The methods disagree on it if two put it in opposite orders, each by more than any stated margin, and it's otherwise too close to tell if one is within that margin. Signs are counted likewise. A percentage is null where the mean size is within the margin. Agreement between methods doesn't show that they're right.", "quantities": [{"quantity": "the free-energy barrier at 25 °C, in kJ/mol, as the largest rise from the separate reactants, their complex or an intermediate", "methods_and_checks": ["Each cluster is a free molecule, whose name gives the bond that breaks after a dash, or as atoms 1 and 2 of its SMILES, and one step's rate isn't a film's etch rate. The functionals' values are def2-TZVPD single points by PySCF 2.15.1, in SMD water unless another continuum is named, on B3LYP-D4's structures, which a learned potential proposed, and with B3LYP-D4's vibrations. Any CCSD(T) is Psi4 1.11's DLPNO, with MP2's correction to the basis limit and ωB97M-V's solvation. The separate reactants are the cluster alone, and the etchant with its waters, each at 1 mol/L but for water, which is pure. Every method's barrier is along the path whose top is the lowest found by ωB97M-V, though it may start from a minimum beside that path, and every method's highest free energy is on that same path, which needn't be the lowest by the other methods. These calculations missed their check against measurements. ωB97M-V's barriers are 13 kJ/mol (17%) off on average for molecules in water, and order 49 of 53 clearly different pairs rightly, but its differences are about as far off as the measured ones are large. Against films' etch rates it's 27 kJ/mol (30%) off for Si, Ge and their compounds, and 44 (54%) too low for metals' oxides. It orders only 24 of 35 clear pairs of films rightly, and wrongly makes nitride faster than silica in dilute HF, and Ge slower than Si in H₂O₂.", "A metal starts with at most four neighbours here, fewer than it has in many solids, and so may react far more easily than its film. Its levels include its uptake of water, which is taken to be fast, so they aren't like for like with a nonmetal's. It can take up only the case's own few waters, which it shares with any second metal, so it may still have too few.", "The etchant's parts start together, and the cost of bringing them together from a dilute bath is left out."], "members": [{"member": "AlCl₂(H₂O)–OAl(OH)₂(H₂O)", "note": "Binding first. Its zero leaves out the coming together of Cl⁻ and H₃O⁺ from a dilute bath, whose free energy is +22 kJ/mol by ωB97M-V at 1 mol/L, from three waters round each. The cluster's form has OH(Al) and OH(Al)(Al) in place of the named form's O(Al)(Al) and OH₂(Al), since none was found that is clearly lower by ωB97M-V.", "ωB97M-V": 61.0, "PBE0-D3(BJ)": 68.0, "r²SCAN-D4": 67.1, "LC-ωPBE-D3(BJ)": 62.7, "ωB97M-V in C-PCM": 60.6}, {"member": "GaCl₂(H₂O)–OGa(OH)₂(H₂O)", "note": "Binding first. Its zero leaves out the coming together of Cl⁻ and H₃O⁺ from a dilute bath, whose free energy is +22 kJ/mol by ωB97M-V at 1 mol/L, from three waters round each. The cluster's form has OH(Ga) and OH(Ga)(Ga) in place of the named form's O(Ga)(Ga) and OH₂(Ga), since none was found that is clearly lower by ωB97M-V.", "ωB97M-V": 33.8, "PBE0-D3(BJ)": 42.2, "r²SCAN-D4": 35.1, "LC-ωPBE-D3(BJ)": 38.8, "ωB97M-V in C-PCM": 35.6}, {"member": "InCl₂(H₂O)–OIn(OH)₂(H₂O)", "note": "Binding first. Its zero leaves out the coming together of Cl⁻ and H₃O⁺ from a dilute bath, whose free energy is +22 kJ/mol by ωB97M-V at 1 mol/L, from three waters round each. The cluster's form has OH(In) and OH(In)(In) in place of the named form's O(In)(In) and OH₂(In), since none was found that is clearly lower by ωB97M-V.", "ωB97M-V": 42.3, "PBE0-D3(BJ)": 33.1, "r²SCAN-D4": 37.6, "LC-ωPBE-D3(BJ)": 39.0, "ωB97M-V in C-PCM": 48.8}, {"member": "ScCl₂(H₂O)–OSc(OH)₂(H₂O)", "note": "Binding first. Its zero leaves out the coming together of Cl⁻ and H₃O⁺ from a dilute bath, whose free energy is +22 kJ/mol by ωB97M-V at 1 mol/L, from three waters round each. The cluster's form has OH(Sc) and OH(Sc)(Sc) in place of the named form's O(Sc)(Sc) and OH₂(Sc), since none was found that is clearly lower by ωB97M-V.", "ωB97M-V": 62.1, "PBE0-D3(BJ)": 51.9, "r²SCAN-D4": 52.1, "LC-ωPBE-D3(BJ)": 58.5, "ωB97M-V in C-PCM": 71.2}, {"member": "YCl₂(H₂O)–OY(OH)₂(H₂O)", "note": "Binding first. Its zero leaves out the coming together of Cl⁻ and H₃O⁺ from a dilute bath, whose free energy is +22 kJ/mol by ωB97M-V at 1 mol/L, from three waters round each. The cluster's form has OH(Y) and OH(Y)(Y) in place of the named form's O(Y)(Y) and OH₂(Y), since none was found that is clearly lower by ωB97M-V.", "ωB97M-V": 52.0, "PBE0-D3(BJ)": 47.2, "r²SCAN-D4": 47.3, "LC-ωPBE-D3(BJ)": 48.6, "ωB97M-V in C-PCM": 47.2}], "agreement": {"margin": 4.0, "all methods": {"on_each_member's_sign": {"agree": 5, "disagree": 0}, "on_each_pair's_order": {"agree": 7, "disagree": 2, "too_close_to_tell": 1}}, "PBE0-D3(BJ) against ωB97M-V": {"on_each_member's_sign": {"agree": 5, "disagree": 0}, "on_each_pair's_order": {"agree": 8, "disagree": 1, "too_close_to_tell": 1}, "mean_difference": -1.76, "mean_absolute_difference_as_percent_of_the_mean_size": 15.8, "mean_absolute_difference_in_changes_between_members_as_percent_of_their_mean_size": 70.9}, "r²SCAN-D4 against ωB97M-V": {"on_each_member's_sign": {"agree": 5, "disagree": 0}, "on_each_pair's_order": {"agree": 8, "disagree": 0, "too_close_to_tell": 2}, "mean_difference": -2.4, "mean_absolute_difference_as_percent_of_the_mean_size": 10.7, "mean_absolute_difference_in_changes_between_members_as_percent_of_their_mean_size": 50.7}, "LC-ωPBE-D3(BJ) against ωB97M-V": {"on_each_member's_sign": {"agree": 5, "disagree": 0}, "on_each_pair's_order": {"agree": 8, "disagree": 0, "too_close_to_tell": 2}, "mean_difference": -0.72, "mean_absolute_difference_as_percent_of_the_mean_size": 6.8, "mean_absolute_difference_in_changes_between_members_as_percent_of_their_mean_size": 29.6}, "ωB97M-V in C-PCM against ωB97M-V": {"on_each_member's_sign": {"agree": 5, "disagree": 0}, "on_each_pair's_order": {"agree": 8, "disagree": 0, "too_close_to_tell": 2}, "mean_difference": 2.44, "mean_absolute_difference_as_percent_of_the_mean_size": 9.0, "mean_absolute_difference_in_changes_between_members_as_percent_of_their_mean_size": 46.1}}}, {"quantity": "the path's highest free energy above the separate reactants at 25 °C, in kJ/mol", "methods_and_checks": ["Each cluster is a free molecule, whose name gives the bond that breaks after a dash, or as atoms 1 and 2 of its SMILES, and one step's rate isn't a film's etch rate. The functionals' values are def2-TZVPD single points by PySCF 2.15.1, in SMD water unless another continuum is named, on B3LYP-D4's structures, which a learned potential proposed, and with B3LYP-D4's vibrations. Any CCSD(T) is Psi4 1.11's DLPNO, with MP2's correction to the basis limit and ωB97M-V's solvation. The separate reactants are the cluster alone, and the etchant with its waters, each at 1 mol/L but for water, which is pure. Every method's barrier is along the path whose top is the lowest found by ωB97M-V, though it may start from a minimum beside that path, and every method's highest free energy is on that same path, which needn't be the lowest by the other methods. These calculations missed their check against measurements. ωB97M-V's barriers are 13 kJ/mol (17%) off on average for molecules in water, and order 49 of 53 clearly different pairs rightly, but its differences are about as far off as the measured ones are large. Against films' etch rates it's 27 kJ/mol (30%) off for Si, Ge and their compounds, and 44 (54%) too low for metals' oxides. It orders only 24 of 35 clear pairs of films rightly, and wrongly makes nitride faster than silica in dilute HF, and Ge slower than Si in H₂O₂.", "A metal starts with at most four neighbours here, fewer than it has in many solids, and so may react far more easily than its film. Its levels include its uptake of water, which is taken to be fast, so they aren't like for like with a nonmetal's. It can take up only the case's own few waters, which it shares with any second metal, so it may still have too few.", "The etchant's parts start together, and the cost of bringing them together from a dilute bath is left out."], "members": [{"member": "AlCl₂(H₂O)–OAl(OH)₂(H₂O)", "ωB97M-V": 8.8, "PBE0-D3(BJ)": 28.2, "r²SCAN-D4": 19.9, "LC-ωPBE-D3(BJ)": 14.7, "ωB97M-V in C-PCM": -3.6}, {"member": "GaCl₂(H₂O)–OGa(OH)₂(H₂O)", "ωB97M-V": -5.9, "PBE0-D3(BJ)": 4.3, "r²SCAN-D4": -2.3, "LC-ωPBE-D3(BJ)": 4.0, "ωB97M-V in C-PCM": -14.9}, {"member": "InCl₂(H₂O)–OIn(OH)₂(H₂O)", "ωB97M-V": -67.0, "PBE0-D3(BJ)": -44.9, "r²SCAN-D4": -66.3, "LC-ωPBE-D3(BJ)": -54.2, "ωB97M-V in C-PCM": -99.5}, {"member": "ScCl₂(H₂O)–OSc(OH)₂(H₂O)", "ωB97M-V": -91.0, "PBE0-D3(BJ)": -66.7, "r²SCAN-D4": -78.2, "LC-ωPBE-D3(BJ)": -82.3, "ωB97M-V in C-PCM": -127.0}, {"member": "YCl₂(H₂O)–OY(OH)₂(H₂O)", "ωB97M-V": -106.4, "PBE0-D3(BJ)": -83.1, "r²SCAN-D4": -93.9, "LC-ωPBE-D3(BJ)": -100.1, "ωB97M-V in C-PCM": -166.9}], "agreement": {"margin": 4.0, "all methods": {"on_each_member's_sign": {"agree": 3, "disagree": 1, "too_close_to_tell": 1}, "on_each_pair's_order": {"agree": 10, "disagree": 0}}, "PBE0-D3(BJ) against ωB97M-V": {"on_each_member's_sign": {"agree": 4, "disagree": 1}, "on_each_pair's_order": {"agree": 10, "disagree": 0}, "mean_difference": 19.9, "mean_absolute_difference_as_percent_of_the_mean_size": 35.6, "mean_absolute_difference_in_changes_between_members_as_percent_of_their_mean_size": 10.2}, "r²SCAN-D4 against ωB97M-V": {"on_each_member's_sign": {"agree": 4, "disagree": 0, "too_close_to_tell": 1}, "on_each_pair's_order": {"agree": 10, "disagree": 0}, "mean_difference": 8.14, "mean_absolute_difference_as_percent_of_the_mean_size": 14.6, "mean_absolute_difference_in_changes_between_members_as_percent_of_their_mean_size": 10.5}, "LC-ωPBE-D3(BJ) against ωB97M-V": {"on_each_member's_sign": {"agree": 4, "disagree": 0, "too_close_to_tell": 1}, "on_each_pair's_order": {"agree": 10, "disagree": 0}, "mean_difference": 8.72, "mean_absolute_difference_as_percent_of_the_mean_size": 15.6, "mean_absolute_difference_in_changes_between_members_as_percent_of_their_mean_size": 5.5}, "ωB97M-V in C-PCM against ωB97M-V": {"on_each_member's_sign": {"agree": 4, "disagree": 0, "too_close_to_tell": 1}, "on_each_pair's_order": {"agree": 10, "disagree": 0}, "mean_difference": -30.1, "mean_absolute_difference_as_percent_of_the_mean_size": 53.9, "mean_absolute_difference_in_changes_between_members_as_percent_of_their_mean_size": 40.1}}}, {"quantity": "the free energy of the whole reaction with the neutral reagent, between separate molecules with no explicit water at 25 °C, in kJ/mol", "methods_and_checks": ["Each cluster is a free molecule, whose name gives the bond that breaks after a dash, or as atoms 1 and 2 of its SMILES, and one step's rate isn't a film's etch rate. The functionals' values are def2-TZVPD single points by PySCF 2.15.1, in SMD water unless another continuum is named, on B3LYP-D4's structures, which a learned potential proposed, and with B3LYP-D4's vibrations. Any CCSD(T) is Psi4 1.11's DLPNO, with MP2's correction to the basis limit and ωB97M-V's solvation. The separate reactants are the cluster alone, and the etchant with its waters, each at 1 mol/L but for water, which is pure.", "Against eight measured equilibria, ωB97M-V's net reactions are 28 kJ/mol (109%) too favourable for the four in which HF replaces a borate's OH, and 6 (47%) off on average for the rest."], "members": [{"member": "AlCl₂(H₂O)–OAl(OH)₂(H₂O)", "note": "The form of [OH][Al]([OH])(<-[OH2])[O][Al](<-[OH2])([Cl])[Cl] that is used has OH(Al) and OH(Al)(Al) in place of the named form's O(Al)(Al) and OH₂(Al), since none was found that is clearly lower by ωB97M-V.", "ωB97M-V": 11.7, "PBE0-D3(BJ)": 14.0, "r²SCAN-D4": 17.6, "LC-ωPBE-D3(BJ)": 14.1, "CCSD(T)": 10.2, "ωB97M-V in C-PCM": 26.0}, {"member": "GaCl₂(H₂O)–OGa(OH)₂(H₂O)", "note": "The form of [OH][Ga]([OH])(<-[OH2])[O][Ga](<-[OH2])([Cl])[Cl] that is used has OH(Ga) and OH(Ga)(Ga) in place of the named form's O(Ga)(Ga) and OH₂(Ga), since none was found that is clearly lower by ωB97M-V.", "ωB97M-V": -19.4, "PBE0-D3(BJ)": -17.5, "r²SCAN-D4": -13.1, "LC-ωPBE-D3(BJ)": -14.3, "CCSD(T)": -20.5, "ωB97M-V in C-PCM": -7.6}, {"member": "InCl₂(H₂O)–OIn(OH)₂(H₂O)", "note": "The form of [OH][In]([OH])(<-[OH2])[O][In](<-[OH2])([Cl])[Cl] that is used has OH(In) and OH(In)(In) in place of the named form's O(In)(In) and OH₂(In), since none was found that is clearly lower by ωB97M-V.", "ωB97M-V": -40.0, "PBE0-D3(BJ)": -38.8, "r²SCAN-D4": -35.1, "LC-ωPBE-D3(BJ)": -33.4, "CCSD(T)": -39.8, "ωB97M-V in C-PCM": -34.4}, {"member": "ScCl₂(H₂O)–OSc(OH)₂(H₂O)", "note": "The form of [OH][Sc]([OH])(<-[OH2])[O][Sc](<-[OH2])([Cl])[Cl] that is used has OH(Sc) and OH(Sc)(Sc) in place of the named form's O(Sc)(Sc) and OH₂(Sc), since none was found that is clearly lower by ωB97M-V.", "ωB97M-V": -4.7, "PBE0-D3(BJ)": -4.1, "r²SCAN-D4": -4.5, "LC-ωPBE-D3(BJ)": 1.6, "CCSD(T)": -7.3, "ωB97M-V in C-PCM": 4.1}, {"member": "YCl₂(H₂O)–OY(OH)₂(H₂O)", "note": "The form of [OH][Y]([OH])(<-[OH2])[O][Y](<-[OH2])([Cl])[Cl] that is used has OH(Y) and OH(Y)(Y) in place of the named form's O(Y)(Y) and OH₂(Y), since none was found that is clearly lower by ωB97M-V.", "ωB97M-V": -21.3, "PBE0-D3(BJ)": -19.0, "r²SCAN-D4": -18.1, "LC-ωPBE-D3(BJ)": -16.6, "CCSD(T)": -22.5, "ωB97M-V in C-PCM": -8.9}], "agreement": {"margin": 4.0, "all methods": {"on_each_member's_sign": {"agree": 4, "disagree": 1}, "on_each_pair's_order": {"agree": 9, "disagree": 0, "too_close_to_tell": 1}}, "PBE0-D3(BJ) against ωB97M-V": {"on_each_member's_sign": {"agree": 5, "disagree": 0}, "on_each_pair's_order": {"agree": 9, "disagree": 0, "too_close_to_tell": 1}, "mean_difference": 1.66, "mean_absolute_difference_as_percent_of_the_mean_size": 8.5, "mean_absolute_difference_in_changes_between_members_as_percent_of_their_mean_size": 3.7}, "r²SCAN-D4 against ωB97M-V": {"on_each_member's_sign": {"agree": 5, "disagree": 0}, "on_each_pair's_order": {"agree": 9, "disagree": 0, "too_close_to_tell": 1}, "mean_difference": 4.1, "mean_absolute_difference_as_percent_of_the_mean_size": 21.1, "mean_absolute_difference_in_changes_between_members_as_percent_of_their_mean_size": 12.4}, "LC-ωPBE-D3(BJ) against ωB97M-V": {"on_each_member's_sign": {"agree": 4, "disagree": 0, "too_close_to_tell": 1}, "on_each_pair's_order": {"agree": 9, "disagree": 0, "too_close_to_tell": 1}, "mean_difference": 5.02, "mean_absolute_difference_as_percent_of_the_mean_size": 25.8, "mean_absolute_difference_in_changes_between_members_as_percent_of_their_mean_size": 8.3}, "CCSD(T) against ωB97M-V": {"on_each_member's_sign": {"agree": 5, "disagree": 0}, "on_each_pair's_order": {"agree": 9, "disagree": 0, "too_close_to_tell": 1}, "mean_difference": -1.24, "mean_absolute_difference_as_percent_of_the_mean_size": 6.8, "mean_absolute_difference_in_changes_between_members_as_percent_of_their_mean_size": 5.0}, "ωB97M-V in C-PCM against ωB97M-V": {"on_each_member's_sign": {"agree": 4, "disagree": 1}, "on_each_pair's_order": {"agree": 9, "disagree": 0, "too_close_to_tell": 1}, "mean_difference": 10.6, "mean_absolute_difference_as_percent_of_the_mean_size": 54.5, "mean_absolute_difference_in_changes_between_members_as_percent_of_their_mean_size": 17.5}}}]}